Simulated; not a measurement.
{"series": "Ions by the loss of NEtMe from MMe2(NEtMe), in the gas", "what_changes": "the central atom, M", "about": "These values are gathered from the members' own records, and the series may have further members that aren't given here. A pair of members is compared in the methods that have both. The methods disagree on it if two put it in opposite orders, each by more than any stated margin, and it's otherwise too close to tell if one is within that margin. Signs are counted likewise. A percentage is null where the mean size is within the margin. Agreement between methods doesn't show that they're right.", "quantities": [{"quantity": "the threshold at 0 K of dissociative attachment, with the electron on what is lost, in eV", "methods_and_checks": ["A threshold is the least energy that an electron has to bring for the parts at rest, with no barrier or resonance calculated, and a negative one means that the step gives out energy. Single points in PySCF, in a triple-zeta basis with diffuse functions (quadruple zeta for CCSD(T)), on ωB97X-D3(BJ) structures, with a shared spin–orbit shift and, unless the value is vertical, zero-point energy. A member may never have been made. Each ion has the lowest form that any start reached. Other isomers weren't searched for, and may lie lower. Thresholds of attachment aren't checked against measurements."], "members": [{"member": "e⁻ + BMe2(NEtMe) → BMe2 + NEtMe⁻", "ωB97M-V": 4.72, "PBE0-D3(BJ)": 4.56, "r²SCAN-D4": 4.34, "B2GP-PLYP-D3(BJ)": 4.64, "CCSD(T)": 4.69}, {"member": "e⁻ + AlMe2(NEtMe) → AlMe2 + NEtMe⁻", "ωB97M-V": 3.55, "PBE0-D3(BJ)": 3.32, "r²SCAN-D4": 3.24, "B2GP-PLYP-D3(BJ)": 3.47, "CCSD(T)": 3.5}, {"member": "e⁻ + GaMe2(NEtMe) → GaMe2 + NEtMe⁻", "ωB97M-V": 2.8, "PBE0-D3(BJ)": 2.74, "r²SCAN-D4": 2.65, "B2GP-PLYP-D3(BJ)": 2.89, "CCSD(T)": 2.93}, {"member": "e⁻ + InMe2(NEtMe) → InMe2 + NEtMe⁻", "ωB97M-V": 2.1, "PBE0-D3(BJ)": 2.02, "r²SCAN-D4": 1.9, "B2GP-PLYP-D3(BJ)": 2.14, "CCSD(T)": 2.17}, {"member": "e⁻ + SiMe2(NEtMe) → SiMe2 + NEtMe⁻", "ωB97M-V": 2.17, "PBE0-D3(BJ)": 2.45, "r²SCAN-D4": 2.44, "B2GP-PLYP-D3(BJ)": 2.37, "CCSD(T)": 2.27}, {"member": "e⁻ + PMe2(NEtMe) → PMe2 + NEtMe⁻", "ωB97M-V": 2.4, "PBE0-D3(BJ)": 2.28, "r²SCAN-D4": 2.08, "B2GP-PLYP-D3(BJ)": 2.32, "CCSD(T)": 2.36}, {"member": "e⁻ + AsMe2(NEtMe) → AsMe2 + NEtMe⁻", "ωB97M-V": 1.81, "PBE0-D3(BJ)": 1.78, "r²SCAN-D4": 1.62, "B2GP-PLYP-D3(BJ)": 1.83, "CCSD(T)": 1.85}, {"member": "e⁻ + SbMe2(NEtMe) → SbMe2 + NEtMe⁻", "ωB97M-V": 1.62, "PBE0-D3(BJ)": 1.6, "r²SCAN-D4": 1.45, "B2GP-PLYP-D3(BJ)": 1.66, "CCSD(T)": 1.66}], "agreement": {"margin": 0.05, "all methods": {"on_each_member's_sign": {"agree": 8, "disagree": 0}, "on_each_pair's_order": {"agree": 27, "disagree": 1}}, "PBE0-D3(BJ) against ωB97M-V": {"on_each_member's_sign": {"agree": 8, "disagree": 0}, "on_each_pair's_order": {"agree": 27, "disagree": 1}, "mean_difference": -0.0525, "mean_absolute_difference_as_percent_of_the_mean_size": 4.6, "mean_absolute_difference_in_changes_between_members_as_percent_of_their_mean_size": 13.9}, "r²SCAN-D4 against ωB97M-V": {"on_each_member's_sign": {"agree": 8, "disagree": 0}, "on_each_pair's_order": {"agree": 27, "disagree": 1}, "mean_difference": -0.181, "mean_absolute_difference_as_percent_of_the_mean_size": 9.4, "mean_absolute_difference_in_changes_between_members_as_percent_of_their_mean_size": 17.8}, "B2GP-PLYP-D3(BJ) against ωB97M-V": {"on_each_member's_sign": {"agree": 8, "disagree": 0}, "on_each_pair's_order": {"agree": 27, "disagree": 0, "too_close_to_tell": 1}, "mean_difference": 0.0188, "mean_absolute_difference_as_percent_of_the_mean_size": 3.0, "mean_absolute_difference_in_changes_between_members_as_percent_of_their_mean_size": 9.7}, "CCSD(T) against ωB97M-V": {"on_each_member's_sign": {"agree": 8, "disagree": 0}, "on_each_pair's_order": {"agree": 28, "disagree": 0}, "mean_difference": 0.0325, "mean_absolute_difference_as_percent_of_the_mean_size": 2.4, "mean_absolute_difference_in_changes_between_members_as_percent_of_their_mean_size": 6.9}}}, {"quantity": "the threshold at 0 K of dissociative ionisation, in eV", "methods_and_checks": ["A threshold is the least energy that an electron has to bring for the parts at rest, with no barrier or resonance calculated, and a negative one means that the step gives out energy. Single points in PySCF, in a triple-zeta basis with diffuse functions (quadruple zeta for CCSD(T)), on ωB97X-D3(BJ) structures, with a shared spin–orbit shift and, unless the value is vertical, zero-point energy. A member may never have been made. Each ion has the lowest form that any start reached. Other isomers weren't searched for, and may lie lower. The check that follows covers only the members that are marked as within it. On 16 measured thresholds of dissociative ionisation (of halomethanes, three hydrides and three carbonyls), ωB97M-V is off by a mean of 0.25 eV (2.1%), which passes the limit of 3% that was set beforehand, as do its trends."], "members": [{"member": "e⁻ + BMe2(NEtMe) → BMe2⁺ + NEtMe + 2 e⁻", "ωB97M-V": 11.16, "PBE0-D3(BJ)": 11.13, "r²SCAN-D4": 10.96, "B2GP-PLYP-D3(BJ)": 11.2, "CCSD(T)": 11.39}, {"member": "e⁻ + AlMe2(NEtMe) → AlMe2⁺ + NEtMe + 2 e⁻", "ωB97M-V": 10.11, "PBE0-D3(BJ)": 10.01, "r²SCAN-D4": 10.0, "B2GP-PLYP-D3(BJ)": 10.15, "CCSD(T)": 10.3}, {"member": "e⁻ + GaMe2(NEtMe) → GaMe2⁺ + NEtMe + 2 e⁻", "ωB97M-V": 9.25, "PBE0-D3(BJ)": 9.14, "r²SCAN-D4": 9.15, "B2GP-PLYP-D3(BJ)": 9.33, "CCSD(T)": 9.51}, {"member": "e⁻ + InMe2(NEtMe) → InMe2⁺ + NEtMe + 2 e⁻", "ωB97M-V": 8.48, "PBE0-D3(BJ)": 8.32, "r²SCAN-D4": 8.3, "B2GP-PLYP-D3(BJ)": 8.5, "CCSD(T)": 8.65}, {"member": "e⁻ + SiMe2(NEtMe) → SiMe2⁺ + NEtMe + 2 e⁻", "ωB97M-V": 10.48, "PBE0-D3(BJ)": 10.5, "r²SCAN-D4": 10.43, "B2GP-PLYP-D3(BJ)": 10.57, "CCSD(T)": 10.74}, {"member": "e⁻ + PMe2(NEtMe) → PMe2⁺ + NEtMe + 2 e⁻", "ωB97M-V": 10.73, "PBE0-D3(BJ)": 10.75, "r²SCAN-D4": 10.63, "B2GP-PLYP-D3(BJ)": 10.81, "CCSD(T)": 10.93}, {"member": "e⁻ + AsMe2(NEtMe) → AsMe2⁺ + NEtMe + 2 e⁻", "ωB97M-V": 10.14, "PBE0-D3(BJ)": 10.13, "r²SCAN-D4": 10.08, "B2GP-PLYP-D3(BJ)": 10.23, "CCSD(T)": 10.34}, {"member": "e⁻ + SbMe2(NEtMe) → SbMe2⁺ + NEtMe + 2 e⁻", "ωB97M-V": 9.66, "PBE0-D3(BJ)": 9.61, "r²SCAN-D4": 9.56, "B2GP-PLYP-D3(BJ)": 9.7, "CCSD(T)": 9.77}], "agreement": {"margin": 0.05, "all methods": {"on_each_member's_sign": {"agree": 8, "disagree": 0}, "on_each_pair's_order": {"agree": 27, "disagree": 0, "too_close_to_tell": 1}}, "PBE0-D3(BJ) against ωB97M-V": {"on_each_member's_sign": {"agree": 8, "disagree": 0}, "on_each_pair's_order": {"agree": 27, "disagree": 0, "too_close_to_tell": 1}, "mean_difference": -0.0525, "mean_absolute_difference_as_percent_of_the_mean_size": 0.6, "mean_absolute_difference_in_changes_between_members_as_percent_of_their_mean_size": 7.7}, "r²SCAN-D4 against ωB97M-V": {"on_each_member's_sign": {"agree": 8, "disagree": 0}, "on_each_pair's_order": {"agree": 27, "disagree": 0, "too_close_to_tell": 1}, "mean_difference": -0.112, "mean_absolute_difference_as_percent_of_the_mean_size": 1.1, "mean_absolute_difference_in_changes_between_members_as_percent_of_their_mean_size": 5.9}, "B2GP-PLYP-D3(BJ) against ωB97M-V": {"on_each_member's_sign": {"agree": 8, "disagree": 0}, "on_each_pair's_order": {"agree": 27, "disagree": 0, "too_close_to_tell": 1}, "mean_difference": 0.06, "mean_absolute_difference_as_percent_of_the_mean_size": 0.6, "mean_absolute_difference_in_changes_between_members_as_percent_of_their_mean_size": 3.1}, "CCSD(T) against ωB97M-V": {"on_each_member's_sign": {"agree": 8, "disagree": 0}, "on_each_pair's_order": {"agree": 27, "disagree": 0, "too_close_to_tell": 1}, "mean_difference": 0.202, "mean_absolute_difference_as_percent_of_the_mean_size": 2.0, "mean_absolute_difference_in_changes_between_members_as_percent_of_their_mean_size": 5.7}}}, {"quantity": "the threshold at 0 K of dissociative attachment, with the electron on what remains, in eV", "methods_and_checks": ["A threshold is the least energy that an electron has to bring for the parts at rest, with no barrier or resonance calculated, and a negative one means that the step gives out energy. Single points in PySCF, in a triple-zeta basis with diffuse functions (quadruple zeta for CCSD(T)), on ωB97X-D3(BJ) structures, with a shared spin–orbit shift and, unless the value is vertical, zero-point energy. A member may never have been made. Each ion has the lowest form that any start reached. Other isomers weren't searched for, and may lie lower. Thresholds of attachment aren't checked against measurements."], "members": [{"member": "e⁻ + BMe2(NEtMe) → BMe2⁻ + NEtMe", "ωB97M-V": 5.23, "PBE0-D3(BJ)": 5.17, "r²SCAN-D4": 5.0, "B2GP-PLYP-D3(BJ)": 5.25, "CCSD(T)": 5.16}, {"member": "e⁻ + AlMe2(NEtMe) → AlMe2⁻ + NEtMe", "ωB97M-V": 3.19, "PBE0-D3(BJ)": 3.04, "r²SCAN-D4": 3.02, "B2GP-PLYP-D3(BJ)": 3.24, "CCSD(T)": 3.15}, {"member": "e⁻ + GaMe2(NEtMe) → GaMe2⁻ + NEtMe", "ωB97M-V": 2.39, "PBE0-D3(BJ)": 2.35, "r²SCAN-D4": 2.26, "B2GP-PLYP-D3(BJ)": 2.53, "CCSD(T)": 2.51}, {"member": "e⁻ + InMe2(NEtMe) → InMe2⁻ + NEtMe", "ωB97M-V": 1.44, "PBE0-D3(BJ)": 1.35, "r²SCAN-D4": 1.23, "B2GP-PLYP-D3(BJ)": 1.48, "CCSD(T)": 1.48}, {"member": "e⁻ + SiMe2(NEtMe) → SiMe2⁻ + NEtMe", "ωB97M-V": 2.42, "PBE0-D3(BJ)": 2.39, "r²SCAN-D4": 2.29, "B2GP-PLYP-D3(BJ)": 2.53, "CCSD(T)": 2.45}, {"member": "e⁻ + PMe2(NEtMe) → PMe2⁻ + NEtMe", "ωB97M-V": 2.36, "PBE0-D3(BJ)": 2.3, "r²SCAN-D4": 2.13, "B2GP-PLYP-D3(BJ)": 2.38, "CCSD(T)": 2.36}, {"member": "e⁻ + AsMe2(NEtMe) → AsMe2⁻ + NEtMe", "ωB97M-V": 1.74, "PBE0-D3(BJ)": 1.7, "r²SCAN-D4": 1.55, "B2GP-PLYP-D3(BJ)": 1.8, "CCSD(T)": 1.77}, {"member": "e⁻ + SbMe2(NEtMe) → SbMe2⁻ + NEtMe", "ωB97M-V": 1.35, "PBE0-D3(BJ)": 1.31, "r²SCAN-D4": 1.19, "B2GP-PLYP-D3(BJ)": 1.43, "CCSD(T)": 1.38}], "agreement": {"margin": 0.05, "all methods": {"on_each_member's_sign": {"agree": 8, "disagree": 0}, "on_each_pair's_order": {"agree": 25, "disagree": 0, "too_close_to_tell": 3}}, "PBE0-D3(BJ) against ωB97M-V": {"on_each_member's_sign": {"agree": 8, "disagree": 0}, "on_each_pair's_order": {"agree": 25, "disagree": 0, "too_close_to_tell": 3}, "mean_difference": -0.0638, "mean_absolute_difference_as_percent_of_the_mean_size": 2.5, "mean_absolute_difference_in_changes_between_members_as_percent_of_their_mean_size": 3.1}, "r²SCAN-D4 against ωB97M-V": {"on_each_member's_sign": {"agree": 8, "disagree": 0}, "on_each_pair's_order": {"agree": 25, "disagree": 0, "too_close_to_tell": 3}, "mean_difference": -0.181, "mean_absolute_difference_as_percent_of_the_mean_size": 7.2, "mean_absolute_difference_in_changes_between_members_as_percent_of_their_mean_size": 3.6}, "B2GP-PLYP-D3(BJ) against ωB97M-V": {"on_each_member's_sign": {"agree": 8, "disagree": 0}, "on_each_pair's_order": {"agree": 25, "disagree": 0, "too_close_to_tell": 3}, "mean_difference": 0.065, "mean_absolute_difference_as_percent_of_the_mean_size": 2.6, "mean_absolute_difference_in_changes_between_members_as_percent_of_their_mean_size": 3.7}, "CCSD(T) against ωB97M-V": {"on_each_member's_sign": {"agree": 8, "disagree": 0}, "on_each_pair's_order": {"agree": 26, "disagree": 0, "too_close_to_tell": 2}, "mean_difference": 0.0175, "mean_absolute_difference_as_percent_of_the_mean_size": 1.8, "mean_absolute_difference_in_changes_between_members_as_percent_of_their_mean_size": 4.8}}}]}